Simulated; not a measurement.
{"formula": "Sc3Zr3MnBi2", "space_group": "P-62m", "property": "magnetic ordering temperature, exchange couplings and magnons", "method": {"name": "r²SCAN linear response, with a classical Monte Carlo", "program": "The DFT code and UppASD 6.0.2"}, "notes": ["These values belong to the calculated collinear order, which may well not be the real one, and another order would have others.", "The spins are turned slightly, with all the electrons free to relax, and the energy is mapped on E = −Σ J e·e over pairs of unit vectors, so a positive J favours parallel spins.", "The Curie–Weiss temperature is much rougher than an ordering temperature, and can have the wrong sign where couplings compete.", "A coupling's neighbours are the number of such pairs that an atom of its first site has, on average.", "The values leave out spin–orbit coupling.", "The remaining notes are on the crystal's structure and ground state.", "r²SCAN can give a metal moments that are too large, or that the real one lacks, and can choose the wrong order."], "caution": "Some of these results are doubtful; see the notes after them.", "structure": {"cell": {"a": 7.793, "c": 4.013}, "sites": [["Sc", "3f", 0.3913, 0, 0], ["Zr", "3g", 0.77, 0, 0.5], ["Mn", "1a", 0, 0, 0], ["Bi", "2d", "1/3", "2/3", 0.5]], "relaxed_in": "r²SCAN", "starting_structure": "a calculated one from the Open Quantum Materials Database"}, "values": {"neel_temperature_K": 103, "mean_field_temperature_K": 371, "curie_weiss_temperature_K": 326, "model_keeps_the_order": true, "magnon_bandwidth_meV": 176, "fastest_magnon_speed_km_per_s": null, "slowest_magnon_speed_km_per_s": null, "mean_spins_with_what_they_induce_μB": {"Mn": 2.06}, "chief_couplings": [{"pair": "Mn–Mn", "distance_Å": 4.01, "neighbours": 2, "spins": "parallel", "J_meV": 42.9}, {"pair": "Mn–Mn", "distance_Å": 7.79, "neighbours": 4, "spins": "opposed", "J_meV": -1.1}, {"pair": "Mn–Mn", "distance_Å": 7.79, "neighbours": 2, "spins": "parallel", "J_meV": -0.5}, {"pair": "Mn–Mn", "distance_Å": 8.03, "neighbours": 2, "spins": "parallel", "J_meV": 2.5}, {"pair": "Mn–Mn", "distance_Å": 8.77, "neighbours": 8, "spins": "opposed", "J_meV": -0.7}, {"pair": "Mn–Mn", "distance_Å": 8.77, "neighbours": 4, "spins": "parallel", "J_meV": 0.1}]}, "ground_state": {"method": "r²SCAN", "program": "dft", "energy_above_hull_meV_per_atom": 43, "magnetic_order": "antiferromagnetic", "kind_of_order_is_decided_in_this_method": false}, "notes_on_the_results": {"notes": ["In this calculation it is a metal. The moments on Sc (0.14 μB) and Zr (0.25 μB) count as induced, and not as spins. Induced moments are by Hirshfeld's partitioning.", "All of one atom's couplings add up to: Mn +98.5 meV. In such a sum each counts as positive where it favours this order. The model fades them out between 12 and 24 Å, and each sum is of the faded ones, though the chief couplings are given whole. Pairs that the crystal's symmetry relates have different couplings in this order, which no Heisenberg model on a rigid lattice would give. One cause may be that the order strains the cell, so that the pairs' lengths differ from those listed by up to 0.02 Å. The couplings are therefore averaged for all but the magnons, and then add up to: Mn +96.0 meV. In the model, parallel spins lie 5.9 meV per spin above this order, with the structure held.", "In the model this order is stable against every small turn, so no spiral, canting or other order lies lower.", "The magnons are from linear spin-wave theory without anisotropy. The higher magnons would be broadened by the electrons' spin flips.", "The response is on a k-mesh of 240 points, with a smearing of 0.1 eV.", "A metal's distant couplings converge slowly. In our test on 142 metals of up to 16 atoms, by the force theorem, a k-mesh 1.5 times as fine, with the couplings faded out by 36 Å, changed the mean-field temperature by a median 1%. It changed those stiffnesses and magnon speeds that we would give as values by a median 3%, and one in ten by over 14%, and it reversed the order's stability against small turns in 9 of the metals.", "With all its spins parallel, the crystal lies 0.67 meV per spin above this order in r²SCAN, which is far less than in the model. The long magnons' speed rests on that energy, so the model's, 4.7 to 16 km/s, isn't given as a value.", "The remaining notes are on the crystal's structure and ground state.", "The magnetic order is undecided, since the lowest states are too close to rank with confidence.", "In its magnetic order, a distortion strains the crystal by up to 0.3% and shifts atoms by up to 0.02 Å, which is averaged out in the structure that is given."]}, "run_times": {"this_property": ["r²SCAN single point (18 atoms, 36 k-points, spin-polarised, light settings): 46 s on 4 vCPUs (AMD EPYC).", "r²SCAN single point with exchange couplings (18 atoms, 240 k-points, spin-polarised): 29 min on 60 vCPUs (Intel Xeon).", "UppASD, classical Heisenberg Monte Carlo temperature scan with the model's ground state and spin waves (2 spins and 286 couplings per cell, supercells of some thousands of spins): 2.4 min on 2 vCPUs (AMD EPYC).", "Together these used 29 vCPU-hours."]}}